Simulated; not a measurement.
{"formula": "C3H5BrCuN3S", "space_group": "P2_1/c", "property": "Bader charges", "method": {"name": "r²SCAN+rVV10, with Bader's analysis of the density", "program": "our DFT code", "known_error": "In our tests on over 100 crystals, our DFT code's and VASP's mean charges of an element differed by 0.01 e in the median, and by about 0.3 e at most, in perchlorates, where our DFT code's match a calculation with all the electrons."}, "notes": ["Sites are numbered by element in the order of the structure's list, and are given only where an element's atoms differ by 0.05 e or more.", "A Bader charge is not an oxidation state: in a salt it's usually smaller, and in an alloy it also counts how the atoms share the space.", "Our own script averages the atoms' charges, and gives any maximum of the density on a bond between two like atoms of a non-metal or metalloid to those atoms.", "The remaining notes are on the crystal's structure and ground state.", "r²SCAN binds monovalent Cu in halides too weakly against divalent Cu and the metal, by 0.3 to 0.5 eV for each Cu atom in our tests against measurement. So it makes the real CuCl, CuBr and CuI unstable, and halides with less Cu too stable.", "r²SCAN+rVV10 puts Cu's and Ag's filled d levels too high, so such a compound's gap is typically 0.6 to 1.1 eV too narrow, and can close."], "structure": {"cell": {"a": 5.384, "b": 13.117, "c": 10.544, "beta": 113.45}, "sites": [["Cu", "4e", 0.2435, 0.0023, 0.4884], ["C", "4e", 0.2493, 0.7343, 0.251], ["C", "4e", 0.3814, 0.1196, 0.2506], ["C", "4e", 0.4204, 0.1316, 0.052], ["N", "4e", 0.1957, 0.0633, 0.1524], ["N", "4e", 0.2187, 0.0694, 0.0287], ["N", "4e", 0.475, 0.6651, 0.3148], ["H", "4e", 0.0554, 0.0153, 0.1624], ["H", "4e", 0.1046, 0.7002, 0.156], ["H", "4e", 0.1538, 0.7477, 0.323], ["H", "4e", 0.3229, 0.6932, 0.7288], ["H", "4e", 0.4951, 0.1549, 0.9757], ["S", "4e", 0.444, 0.1314, 0.4212], ["Br", "4e", 0.1666, 0.0747, 0.6888]], "relaxed_in": "r²SCAN+rVV10", "starting_structure": "a measured one from the Crystallography Open Database"}, "values": {"mean_charges_e": {"Cu": 0.51, "C": 0.73, "N": -0.98, "H": 0.19, "S": -0.06, "Br": -0.62}, "charges_of_unlike_sites_e": {"C1": 0.31, "C2": 0.77, "C3": 1.11, "N1": -0.87, "N2": -0.75, "N3": -1.32, "H1": 0.52, "H2": 0.09, "H3": 0.08, "H4": 0.07, "H5": 0.16}, "mean_basin_volumes_Å3": {"Cu": 14.0, "C": 8.5, "N": 13.2, "H": 5.6, "S": 24.6, "Br": 36.0}}, "ground_state": {"method": "r²SCAN+rVV10", "program": "our DFT code", "energy_above_hull_meV_per_atom": 227, "magnetic_order": "none"}, "run_times": {"this_property": ["Our DFT code, r²SCAN+rVV10 single point with Bader charges (56 atoms, 60 k-points): 53 s on 16 vCPUs (AMD EPYC)."]}}